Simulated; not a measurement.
{"series": "recombinative desorption, as the crystal changes (reaction: H* + H* → H₂(g); face: (0001); cover of the other sites: H; site: two neighbouring top atoms)", "what_changes": "the crystal", "about": "These values are gathered from the members' own records, and the series may have further members that aren't given here. A pair of members is compared in the methods that have both. The methods disagree on it if two put it in opposite orders, each by more than any stated margin, and it's otherwise too close to tell if one is within that margin. Signs are counted likewise. A percentage is null where the mean size is within the margin. Agreement between methods doesn't show that they're right.", "quantities": [{"quantity": "the barrier from the lowest earlier minimum on the surface to the saddle, in eV", "methods_and_checks": ["Plane-wave PAW DFT on slabs in the DFT code, with no zero-point terms. A learned potential proposed the structures, r²SCAN+rVV10 converged them, and any other method is a single point on those. This sort of step missed our check against measurements. Against 6 measured barriers to the desorption of H₂ from Si, Ge and diamond, and of HCl and HBr from Ge, with zero-point terms added and the lowest of our mechanisms for each, r²SCAN+rVV10 was off by 0.33 eV on average (15% of their mean size), and too high in 4. On the same structures the error was 0.34 eV (15%) in HSE06-D3(BJ), 0.43 eV (19%) in rev-vdW-DF2, 0.49 eV (21%) in RPBE. Of 8 differences over 0.3 eV between those cases, r²SCAN+rVV10 had the right sign in 8, and was off by 0.63 eV (39%) on average. Most of the references rest on desorption peaks with an assumed prefactor, and are uncertain by about 15%. The largest misses, on diamond, are each for one mechanism. RPBE has no dispersion term, so can put a state that dispersion binds, as it does a large adsorbed molecule, far too high. The methods' agreement is therefore also counted without it."], "members": [{"member": "4H-SiC, at two neighbouring top atoms (Si–H and Si–H)", "note": "Its own record lists a doubt.", "r²SCAN+rVV10": 3.16, "HSE06-D3(BJ)": 3.32, "rev-vdW-DF2": 3.07, "RPBE": 2.96, "ωB97M-V": 3.63}, {"member": "Al₀.₂₅Ga₀.₇₅N, at two neighbouring top atoms (Ga–H and Ga–H), with one top atom in four uncovered", "r²SCAN+rVV10": 2.53, "HSE06-D3(BJ)": 2.65, "rev-vdW-DF2": 2.38, "RPBE": 2.32, "ωB97M-V": 2.85}, {"member": "GaN, at two neighbouring top atoms (Ga–H and Ga–H), with one top atom in four uncovered", "r²SCAN+rVV10": 2.55, "HSE06-D3(BJ)": 2.68, "rev-vdW-DF2": 2.41, "RPBE": 2.34}, {"member": "InN, at two neighbouring top atoms (In–H and In–H), with one top atom in four uncovered", "note": "Its own record lists a doubt. On a finer k-mesh, r²SCAN+rVV10 gives 1.21 eV. One of its states has partly filled levels, and so no true spin state.", "r²SCAN+rVV10": 1.25, "HSE06-D3(BJ)": 1.44, "rev-vdW-DF2": 1.05, "RPBE": 1.12}, {"member": "In₀.₂₅Ga₀.₇₅N, at two neighbouring top atoms (Ga–H and Ga–H), with one top atom in four uncovered", "r²SCAN+rVV10": 2.44, "HSE06-D3(BJ)": 2.57, "rev-vdW-DF2": 2.24, "RPBE": 2.16}], "agreement": {"margin": 0.03, "all methods but RPBE": {"on_each_member's_sign": {"agree": 5, "disagree": 0}, "on_each_pair's_order": {"agree": 9, "disagree": 0, "too_close_to_tell": 1}}, "all methods": {"on_each_member's_sign": {"agree": 5, "disagree": 0}, "on_each_pair's_order": {"agree": 9, "disagree": 0, "too_close_to_tell": 1}}, "HSE06-D3(BJ) against r²SCAN+rVV10": {"on_each_member's_sign": {"agree": 5, "disagree": 0}, "on_each_pair's_order": {"agree": 9, "disagree": 0, "too_close_to_tell": 1}, "mean_difference": 0.146, "mean_absolute_difference_as_percent_of_the_mean_size": 6.1, "mean_absolute_difference_in_changes_between_members_as_percent_of_their_mean_size": 4.3}, "rev-vdW-DF2 against r²SCAN+rVV10": {"on_each_member's_sign": {"agree": 5, "disagree": 0}, "on_each_pair's_order": {"agree": 9, "disagree": 0, "too_close_to_tell": 1}, "mean_difference": -0.156, "mean_absolute_difference_as_percent_of_the_mean_size": 6.5, "mean_absolute_difference_in_changes_between_members_as_percent_of_their_mean_size": 7.1}, "ωB97M-V against r²SCAN+rVV10": {"on_each_member's_sign": {"agree": 2, "disagree": 0}, "on_each_pair's_order": {"agree": 1, "disagree": 0}, "mean_difference": 0.395, "mean_absolute_difference_as_percent_of_the_mean_size": 13.9, "mean_absolute_difference_in_changes_between_members_as_percent_of_their_mean_size": 23.8}, "RPBE against r²SCAN+rVV10": {"on_each_member's_sign": {"agree": 5, "disagree": 0}, "on_each_pair's_order": {"agree": 9, "disagree": 0, "too_close_to_tell": 1}, "mean_difference": -0.206, "mean_absolute_difference_as_percent_of_the_mean_size": 8.6, "mean_absolute_difference_in_changes_between_members_as_percent_of_their_mean_size": 7.9}}}, {"quantity": "the largest rise on the whole way from the reactants to the products, any desorption included, in eV", "methods_and_checks": ["Plane-wave PAW DFT on slabs in the DFT code, with no zero-point terms. A learned potential proposed the structures, r²SCAN+rVV10 converged them, and any other method is a single point on those. This sort of step missed our check against measurements. Against 6 measured barriers to the desorption of H₂ from Si, Ge and diamond, and of HCl and HBr from Ge, with zero-point terms added and the lowest of our mechanisms for each, r²SCAN+rVV10 was off by 0.33 eV on average (15% of their mean size), and too high in 4. On the same structures the error was 0.34 eV (15%) in HSE06-D3(BJ), 0.43 eV (19%) in rev-vdW-DF2, 0.49 eV (21%) in RPBE. Of 8 differences over 0.3 eV between those cases, r²SCAN+rVV10 had the right sign in 8, and was off by 0.63 eV (39%) on average. Most of the references rest on desorption peaks with an assumed prefactor, and are uncertain by about 15%. The largest misses, on diamond, are each for one mechanism. RPBE has no dispersion term, so can put a state that dispersion binds, as it does a large adsorbed molecule, far too high. The methods' agreement is therefore also counted without it."], "members": [{"member": "4H-SiC, at two neighbouring top atoms (Si–H and Si–H)", "note": "Its own record lists a doubt.", "r²SCAN+rVV10": 3.17, "HSE06-D3(BJ)": 3.36, "rev-vdW-DF2": 3.13, "RPBE": 2.96, "ωB97M-V": 3.65}, {"member": "Al₀.₂₅Ga₀.₇₅N, at two neighbouring top atoms (Ga–H and Ga–H), with one top atom in four uncovered", "r²SCAN+rVV10": 2.53, "HSE06-D3(BJ)": 2.65, "rev-vdW-DF2": 2.38, "RPBE": 2.32, "ωB97M-V": 2.85}, {"member": "GaN, at two neighbouring top atoms (Ga–H and Ga–H), with one top atom in four uncovered", "r²SCAN+rVV10": 2.55, "HSE06-D3(BJ)": 2.68, "rev-vdW-DF2": 2.41, "RPBE": 2.34}, {"member": "InN, at two neighbouring top atoms (In–H and In–H), with one top atom in four uncovered", "note": "Its own record lists a doubt. On a finer k-mesh, r²SCAN+rVV10 gives 1.21 eV. One of its states has partly filled levels, and so no true spin state.", "r²SCAN+rVV10": 1.25, "HSE06-D3(BJ)": 1.44, "rev-vdW-DF2": 1.05, "RPBE": 1.12}, {"member": "In₀.₂₅Ga₀.₇₅N, at two neighbouring top atoms (Ga–H and Ga–H), with one top atom in four uncovered", "r²SCAN+rVV10": 2.44, "HSE06-D3(BJ)": 2.57, "rev-vdW-DF2": 2.24, "RPBE": 2.16}], "agreement": {"margin": 0.03, "all methods but RPBE": {"on_each_member's_sign": {"agree": 5, "disagree": 0}, "on_each_pair's_order": {"agree": 9, "disagree": 0, "too_close_to_tell": 1}}, "all methods": {"on_each_member's_sign": {"agree": 5, "disagree": 0}, "on_each_pair's_order": {"agree": 9, "disagree": 0, "too_close_to_tell": 1}}, "HSE06-D3(BJ) against r²SCAN+rVV10": {"on_each_member's_sign": {"agree": 5, "disagree": 0}, "on_each_pair's_order": {"agree": 9, "disagree": 0, "too_close_to_tell": 1}, "mean_difference": 0.152, "mean_absolute_difference_as_percent_of_the_mean_size": 6.4, "mean_absolute_difference_in_changes_between_members_as_percent_of_their_mean_size": 5.1}, "rev-vdW-DF2 against r²SCAN+rVV10": {"on_each_member's_sign": {"agree": 5, "disagree": 0}, "on_each_pair's_order": {"agree": 9, "disagree": 0, "too_close_to_tell": 1}, "mean_difference": -0.146, "mean_absolute_difference_as_percent_of_the_mean_size": 6.1, "mean_absolute_difference_in_changes_between_members_as_percent_of_their_mean_size": 9.6}, "ωB97M-V against r²SCAN+rVV10": {"on_each_member's_sign": {"agree": 2, "disagree": 0}, "on_each_pair's_order": {"agree": 1, "disagree": 0}, "mean_difference": 0.4, "mean_absolute_difference_as_percent_of_the_mean_size": 14.0, "mean_absolute_difference_in_changes_between_members_as_percent_of_their_mean_size": 25.0}, "RPBE against r²SCAN+rVV10": {"on_each_member's_sign": {"agree": 5, "disagree": 0}, "on_each_pair's_order": {"agree": 9, "disagree": 0, "too_close_to_tell": 1}, "mean_difference": -0.208, "mean_absolute_difference_as_percent_of_the_mean_size": 8.7, "mean_absolute_difference_in_changes_between_members_as_percent_of_their_mean_size": 7.6}}}, {"quantity": "the reaction energy, in eV", "methods_and_checks": ["Plane-wave PAW DFT on slabs in the DFT code, with no zero-point terms. A learned potential proposed the structures, r²SCAN+rVV10 converged them, and any other method is a single point on those. This sort of step missed our check against measurements. Against 6 measured barriers to the desorption of H₂ from Si, Ge and diamond, and of HCl and HBr from Ge, with zero-point terms added and the lowest of our mechanisms for each, r²SCAN+rVV10 was off by 0.33 eV on average (15% of their mean size), and too high in 4. On the same structures the error was 0.34 eV (15%) in HSE06-D3(BJ), 0.43 eV (19%) in rev-vdW-DF2, 0.49 eV (21%) in RPBE. Of 8 differences over 0.3 eV between those cases, r²SCAN+rVV10 had the right sign in 8, and was off by 0.63 eV (39%) on average. Most of the references rest on desorption peaks with an assumed prefactor, and are uncertain by about 15%. The largest misses, on diamond, are each for one mechanism. RPBE has no dispersion term, so can put a state that dispersion binds, as it does a large adsorbed molecule, far too high. The methods' agreement is therefore also counted without it."], "members": [{"member": "4H-SiC, at two neighbouring top atoms (Si–H and Si–H)", "note": "Its own record lists a doubt.", "r²SCAN+rVV10": 3.17, "HSE06-D3(BJ)": 3.36, "rev-vdW-DF2": 3.13, "RPBE": 2.85, "ωB97M-V": 3.65}, {"member": "Al₀.₂₅Ga₀.₇₅N, at two neighbouring top atoms (Ga–H and Ga–H), with one top atom in four uncovered", "r²SCAN+rVV10": 2.4, "HSE06-D3(BJ)": 2.56, "rev-vdW-DF2": 2.23, "RPBE": 1.98, "ωB97M-V": 2.7}, {"member": "GaN, at two neighbouring top atoms (Ga–H and Ga–H), with one top atom in four uncovered", "r²SCAN+rVV10": 2.41, "HSE06-D3(BJ)": 2.57, "rev-vdW-DF2": 2.22, "RPBE": 1.98}, {"member": "InN, at two neighbouring top atoms (In–H and In–H), with one top atom in four uncovered", "note": "Its own record lists a doubt. One of its states has partly filled levels, and so no true spin state.", "r²SCAN+rVV10": 0.79, "HSE06-D3(BJ)": 0.94, "rev-vdW-DF2": 0.46, "RPBE": 0.39}, {"member": "In₀.₂₅Ga₀.₇₅N, at two neighbouring top atoms (Ga–H and Ga–H), with one top atom in four uncovered", "r²SCAN+rVV10": 2.27, "HSE06-D3(BJ)": 2.45, "rev-vdW-DF2": 2.03, "RPBE": 1.79}], "agreement": {"margin": 0.03, "all methods but RPBE": {"on_each_member's_sign": {"agree": 5, "disagree": 0}, "on_each_pair's_order": {"agree": 9, "disagree": 0, "too_close_to_tell": 1}}, "all methods": {"on_each_member's_sign": {"agree": 5, "disagree": 0}, "on_each_pair's_order": {"agree": 9, "disagree": 0, "too_close_to_tell": 1}}, "HSE06-D3(BJ) against r²SCAN+rVV10": {"on_each_member's_sign": {"agree": 5, "disagree": 0}, "on_each_pair's_order": {"agree": 9, "disagree": 0, "too_close_to_tell": 1}, "mean_difference": 0.168, "mean_absolute_difference_as_percent_of_the_mean_size": 7.6, "mean_absolute_difference_in_changes_between_members_as_percent_of_their_mean_size": 2.0}, "rev-vdW-DF2 against r²SCAN+rVV10": {"on_each_member's_sign": {"agree": 5, "disagree": 0}, "on_each_pair's_order": {"agree": 9, "disagree": 0, "too_close_to_tell": 1}, "mean_difference": -0.194, "mean_absolute_difference_as_percent_of_the_mean_size": 8.8, "mean_absolute_difference_in_changes_between_members_as_percent_of_their_mean_size": 13.3}, "ωB97M-V against r²SCAN+rVV10": {"on_each_member's_sign": {"agree": 2, "disagree": 0}, "on_each_pair's_order": {"agree": 1, "disagree": 0}, "mean_difference": 0.39, "mean_absolute_difference_as_percent_of_the_mean_size": 14.0, "mean_absolute_difference_in_changes_between_members_as_percent_of_their_mean_size": 23.4}, "RPBE against r²SCAN+rVV10": {"on_each_member's_sign": {"agree": 5, "disagree": 0}, "on_each_pair's_order": {"agree": 9, "disagree": 0, "too_close_to_tell": 1}, "mean_difference": -0.41, "mean_absolute_difference_as_percent_of_the_mean_size": 18.6, "mean_absolute_difference_in_changes_between_members_as_percent_of_their_mean_size": 7.1}}}]}